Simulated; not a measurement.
{"formula": "CaCrSi4O10", "space_group": "P4/ncc", "property": "band gap", "method": {"name": "HSE06, without phonons or spin–orbit coupling", "program": "dft", "known_error": "In our tests on 44 magnetic insulators of 3d metals, HSE06 missed the measured gap, mostly an edge of absorption, by 0.7 eV on average, and was usually too wide."}, "notes": ["Excitations within a partly filled d shell can absorb light far below this gap.", "The remaining notes are on the crystal's structure and ground state.", "r²SCAN+U can choose the wrong magnetic order, or give one to a crystal that really has none."], "caution": "The crystal's structure or ground state is in some doubt; see the notes after the results.", "structure": {"origin_choice": 2, "cell": {"a": 7.389, "c": 15.155}, "sites": [["Ca", "4b", 0.75, 0.25, 0], ["Cr", "4c", 0.25, 0.25, 0.0795], ["Si", "16g", 0.0022, 0.0781, 0.3526], ["O", "8f", 0.5428, 0.4572, 0.25], ["O", "16g", 0.0004, 0.1457, 0.0815], ["O", "16g", 0.0004, 0.2043, 0.8729]], "relaxed_in": "r²SCAN+U (U = 1 eV on Cr)", "starting_structure": "a measured one from the Crystallography Open Database"}, "values": {"band_gap_eV": 4.45, "gap_type": "direct", "valence_top_at": "Γ", "conduction_bottom_at": "Γ", "least_direct_gap_eV": 4.45, "sizes_of_the_largest_moments_within_atomic_spheres_μB": {"Cr": 3.05}}, "ground_state": {"method": "r²SCAN+U", "program": "dft", "energy_above_hull_meV_per_atom": 24, "band_gap_eV": 3.33, "magnetic_order": "antiferromagnetic", "kind_of_order_is_decided_in_this_method": false}, "notes_on_the_results": {"notes": ["The valence bands are as high at M, to within 0.01 eV.", "The remaining notes are on the crystal's structure and ground state.", "The lowest calculated mixture of competing phases rests on the fitted energy of Cr, with which that metal's compounds are usually off by 0.1 eV for each of its atoms, and seldom by over 0.3. Alloys and other metal-rich compounds of Cr are left out in r²SCAN+U, and one of them might lower the mixture.", "The magnetic order is undecided, since the lowest states are too close to rank with confidence.", "The gap depends on the order: in r²SCAN+U and on the same k-points, another state, with a net moment of 2.0 μB per formula unit, has a gap that is 0.14 eV narrower."]}, "run_times": {"this_property": ["HSE06 single point with band energies (64 atoms, 8 k-points, bands at 3 k-points, spin-polarised): 2.3 min on 32 vCPUs (AMD EPYC)."]}}